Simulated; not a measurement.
{"formula": "Na2Al2Sb3", "space_group": "P2_1/c", "property": "band gap", "method": {"name": "HSE06, without phonons or spin–orbit coupling, but for the values that name the coupling", "program": "dft", "known_error": "In our tests on 150 semiconductors to which it gave 1 to 4 eV, HSE06 missed the measured gap by 0.3 eV on average, and was up to about 1 eV too narrow in ionic ones."}, "notes": ["HSE06's band edges were sought on its k-mesh, at points where the ground state's bands lie at or near their edges, and where its own levels pointed to a narrower gap. So a place that symmetry doesn't fix is usually taken from those bands, and is only rough.", "The change that spin–orbit coupling makes to the gap is from HSE06 made self-consistent with it.", "HSE06's band edges weren't searched for again with the coupling, so its gap with that may really be narrower.", "In our tests on 16 gaps under 4 eV, HSE06 with the coupling was 0.2 eV narrower than measured on average, and it can be 1 eV narrower in an ionic crystal.", "Coordinates of k are in the reciprocal axes of the conventional cell."], "caution": "The crystal's structure or ground state is in some doubt; see the notes after the results.", "structure": {"cell": {"a": 14.086, "b": 7.217, "c": 15.299, "beta": 90.36}, "sites": [["Na", "4e", 0.061, 0.059, 0.0994], ["Na", "4e", 0.1489, 0.5636, 0.0214], ["Na", "4e", 0.3646, 0.0464, 0.0121], ["Na", "4e", 0.4202, 0.5385, 0.1135], ["Al", "4e", 0.092, 0.7289, 0.262], ["Al", "4e", 0.1872, 0.2119, 0.3393], ["Al", "4e", 0.3115, 0.735, 0.3324], ["Al", "4e", 0.4056, 0.2093, 0.2715], ["Sb", "4e", 0.0214, 0.0266, 0.3436], ["Sb", "4e", 0.1621, 0.549, 0.4051], ["Sb", "4e", 0.2464, 0.227, 0.1732], ["Sb", "4e", 0.2501, 0.6744, 0.6693], ["Sb", "4e", 0.3428, 0.0476, 0.4194], ["Sb", "4e", 0.4714, 0.5326, 0.3321]], "relaxed_in": "r²SCAN+rVV10", "starting_structure": "a measured one from the Crystallography Open Database"}, "values": {"band_gap_eV": 1.22, "gap_type": "indirect", "valence_top_at": "Γ", "conduction_bottom_at": "zone-boundary point k = (0, 0.5, 0)", "least_direct_gap_eV": 1.29, "least_direct_gap_at": "near k = (0, 0.48, 0)", "band_gap_with_spin_orbit_eV": 1.07, "least_direct_gap_with_spin_orbit_eV": 1.21}, "ground_state": {"method": "r²SCAN+rVV10", "program": "dft", "energy_above_hull_meV_per_atom": 1, "band_gap_eV": 0.96, "band_gap_with_spin_orbit_eV": 0.83, "magnetic_order": "none"}, "notes_on_the_results": {"notes": ["The remaining notes are on the crystal's structure and ground state.", "The ground state's band edges weren't searched for again with spin–orbit coupling, so its gap with that may be too wide."]}, "run_times": {"this_property": ["HSE06 single point with band energies, 2 runs (56 atoms, 4 k-points): 61 s (bands at 1 k-point) and 2.9 min (bands at 7 k-points) on 32 vCPUs (Intel Xeon).", "HSE06+SOC single point with band energies (56 atoms, 4 k-points, bands at 1 k-point): 7.1 min on 32 vCPUs (Intel Xeon).", "Together these used 5.9 vCPU-hours."]}}